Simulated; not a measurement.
{"formula": "Cs2Ag2CdCl6", "space_group": "R-3m", "property": "spin–orbit splittings at the band edges", "method": {"name": "r²SCAN with spin–orbit coupling", "program": "dft", "known_error": "In our tests on 11 semiconductors with no atom heavier than tellurium, r²SCAN's split-off energies were typically 5% under the measured ones (in Carrier and Wei, arXiv:cond-mat/0403409), while its gaps are usually too narrow, and its spin splittings have had only one test against measurement (Sakano et al., arXiv:1205.3005)."}, "notes": ["The bands, and so the gap, were made self-consistent with spin–orbit coupling, with no atom moved.", "The crystal has an inversion, which with time reversal keeps every level twofold, so no band's spins are split.", "The remaining notes are on the crystal's structure and ground state.", "r²SCAN+rVV10 puts Cu's and Ag's filled d levels too high, so such a compound's gap is typically 1 to 2 eV too narrow, and can close."], "structure": {"cell": {"a": 7.761, "c": 19.059}, "sites": [["Cs", "6c", 0, 0, 0.2367], ["Ag", "6c", 0, 0, 0.4255], ["Cd", "3a", 0, 0, 0], ["Cl", "18h", 0.1511, 0.8489, 0.0859]], "relaxed_in": "r²SCAN+rVV10", "starting_structure": "a calculated one from the Alexandria database"}, "values": {"r²SCAN_gap_without_the_coupling_eV": 2.39, "r²SCAN_gap_with_the_coupling_eV": 2.32, "valence_top_at": "Γ", "conduction_bottom_at": "Γ", "valence_spin_splitting_meV": 0, "valence_spin_splitting_coefficient_α_eV_Å": 0, "conduction_spin_splitting_meV": 0, "conduction_spin_splitting_coefficient_α_eV_Å": 0}, "ground_state": {"method": "r²SCAN+rVV10", "program": "dft", "energy_above_hull_meV_per_atom": 64, "magnetic_order": "none"}, "notes_on_the_results": {"notes": ["Without the coupling, neither edge is a threefold level that lies clear of the other bands, so no split-off energy is given."]}, "run_times": {"this_property": ["r²SCAN single point, 2 runs (11 atoms): 8 s (3×3×3 k-mesh) and 15 s (5×5×5 k-mesh) on 4 vCPUs (Intel Xeon).", "r²SCAN single point with band energies, 2 runs (11 atoms, 3×3×3 k-mesh): 9 s (bands at 3 k-points) and 18 s (bands at 39 k-points) on 4 vCPUs (Intel Xeon).", "r²SCAN+SOC single point with band energies (11 atoms, 3×3×3 k-mesh, with a search for the band edges over many further k-points): 9 s on 16 vCPUs (Intel Xeon).", "Together these used 5.7 vCPU-minutes."]}}